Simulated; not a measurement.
{"formula": "Cs2SnI5Cl", "space_group": "I4mm", "property": "orbital make-up of the electronic states", "method": {"name": "r²SCAN+rVV10, with Löwdin's projections of the states", "program": "our DFT code", "known_error": "In our tests on 61 crystals, our DFT code and VASP agreed within 0.05 eV on a centre and 1 point on a share nine times in ten, but another choice of orbitals often changes a share by 10 to 60% of itself, and typically moves a centre by 0.1 eV, or by 0.3 for an early metal's d and 0.7 for a metal's p."}, "notes": ["Our DFT code projects the states on free atoms' orbitals, made orthogonal by Löwdin's method, and our own script averages over energy, so counts and shares are approximate.", "A shell's centre is the mean energy of the middle 80% of its filled states, over all its element's atoms, and its marks are the means around their 10% and 90% points. Its count includes its share of the bonds, so a formally empty shell has one too.", "Energies are from the valence-band top, and states are counted down to −17 eV. A shell may have gaps between its marks, so its centre is a mean and needn't be a level. Weight in a distant band can pull a mark far out, and the centre too.", "The shares of the highest filled and the lowest empty state are means over any states that are degenerate with them. Those within 0.3 eV can differ, since a flatter band nearby can outweigh that state.", "The rest of the states lies in shells that aren't named, such as most elements' outer s, or in no orbital, as between the atoms. Most metals' empty p shells aren't projected on, so their neighbours' counts and shares take in part of that weight.", "The empty d shell of Cs isn't projected on, so the other atoms' shares take in part of that weight.", "These states are calculated without spin–orbit coupling, which would split Cs 5p, I 5p and Sn 5p."], "caution": "The crystal's structure or ground state is in some doubt; see the notes after the results.", "structure": {"cell": {"a": 8.158, "c": 11.337}, "sites": [["Cs", "4b", 0, 0.5, 0], ["Sn", "2a", 0, 0, 0.2473], ["I", "2a", 0, 0, 0.5006], ["I", "8c", 0.2484, 0.2484, 0.2487], ["Cl", "2a", 0, 0, 0.0289]], "relaxed_in": "r²SCAN+rVV10", "starting_structure": "a calculated one from the Alexandria database"}, "values": {"filled_shells": {"Cs 5p": {"electrons_per_atom": 6.0, "centre_eV": -7.4, "lower_mark_eV": -7.4, "upper_mark_eV": -7.3}, "Sn 5s": {"electrons_per_atom": 1.3, "centre_eV": -7.56, "lower_mark_eV": -12.9, "upper_mark_eV": -6.5}, "Sn 5p": {"electrons_per_atom": 2.1, "centre_eV": null, "lower_mark_eV": null, "upper_mark_eV": -2.6}, "I 5p": {"electrons_per_atom": 5.4, "centre_eV": -1.36, "lower_mark_eV": -3.2, "upper_mark_eV": -0.4}, "Cl 3p": {"electrons_per_atom": 5.5, "centre_eV": -2.4, "lower_mark_eV": -4.1, "upper_mark_eV": -1.2}}, "shares_within_0.3_eV_of_the_valence_band_top_percent": {"I 5p": 98, "Cl 3p": 1, "the rest": 1}, "shares_within_0.3_eV_of_the_conduction_band_bottom_percent": {"I 5p": 53, "Sn 5s": 34, "Cl 3p": 7, "Sn 5p": 1, "the rest": 6}, "shares_of_the_highest_filled_state_percent": {"I 5p": 100}, "shares_of_the_lowest_empty_state_percent": {"I 5p": 50, "Sn 5s": 36, "Cl 3p": 7, "the rest": 7}}, "ground_state": {"method": "r²SCAN+rVV10", "program": "our DFT code", "energy_above_hull_meV_per_atom": 16, "magnetic_order": "none"}, "notes_on_the_results": {"notes": ["Part of Sn 5p lies far down, among the s bands, which pull its lower mark down to −12.4 eV, and can pull its centre too, which comes out at −5.28 eV, so neither is given as a value.", "The highest energy at which Cs 5p holds most of the states is −7.33 eV, and the next band begins 0.30 eV above that.", "The remaining notes are on the crystal's structure and ground state.", "In r²SCAN+rVV10, a gap as narrow as this crystal's is often half the real one, or less."]}, "run_times": {"this_property": ["Our DFT code, r²SCAN+rVV10 single point with density of states (9 atoms, 5×5×5 k-mesh, 10×10×10 k-mesh for the density of states): 28 s on 16 vCPUs (AMD EPYC)."]}}